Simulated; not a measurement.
{"formula": "CaTa4O11", "space_group": "P6_322", "property": "the band gap in LAK, TASK, mTASK or HLE17, semilocal stand-ins for a hybrid", "method": {"name": "a meta-GGA made for gaps, starting from the crystal as relaxed in r²SCAN", "program": "VASP 6.6.1", "settings": {"functional": "HLE17"}, "run_in": "HLE17", "in_general": "Each meta-GGA is self-consistent on the ground state's structure and magnetic order, without spin–orbit coupling. Against measured gaps, our mean signed errors for s–p semiconductors and for insulators over 4.5 eV were: TASK +0.1 and −0.5 eV, mTASK +0.4 and +0.5, LAK −0.2 and −2.4, HLE17 −0.3 and −1.7, and r²SCAN −0.6 and −2.5. All were low for oxides with empty d shells, and TASK averaged −0.7 in oxides and fluorides. VASP gives the levels, and our own scripts find the band edges. Any check in GPAW calls Libxc through a wrapper of our own for LAK and HLE17, and makes some of its PAW files afresh.", "caveats": ["HLE17's authors scaled its exchange and correlation empirically, partly to match semiconductors' measured band gaps, and this crystal may have been among those used."]}, "structure": {"cell": {"a": 6.222, "c": 12.287}, "sites": [["Ca", "2c", "1/3", "2/3", 0.25], ["Ta", "2d", "1/3", "2/3", 0.75], ["Ta", "6g", 0.6414, 0, 0], ["O", "4f", "1/3", "2/3", 0.034], ["O", "6g", 0.2457, 0, 0], ["O", "12i", 0.0545, 0.4343, 0.6557]], "relaxed_in": "r²SCAN", "starting_structure": "a measured one from the Crystallography Open Database"}, "values": {"band_gap_in_HLE17_in_eV": 3.72, "excess_of_the_least_direct_gap_over_the_band_gap_in_HLE17_in_eV": 0.07}, "notes_on_the_results": {"notes": ["Band gap in HLE17, by VASP, on the structure that r²SCAN gave: 3.72 eV, indirect, from A to a point near k = (0.32, 0.32, 0.2). The least direct gap is 3.79 eV, at a point near k = (0.14, 0, 0.17). Here k is in the reciprocal axes of the conventional cell.", "Band gap in r²SCAN itself, by our DFT code in the ground state: 4.09 eV, indirect, from A to a point near k = (0.32, 0.32, 0.2)."]}, "run_times": {"this_calculation": ["VASP, HLE17 ground state and band-edge search (32 atoms, 32 k-points): 26 min on 16 vCPUs (AMD EPYC)."]}}